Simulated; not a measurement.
{"step": "AlH2(CH3)* → AlH(CH3)* + H*", "face": "η₂-CuAl(001)", "about": "Part of a network of reactions for the thermal atomic layer deposition of CuAl on itself. The slab was cut from the crystal at rev-vdW-DF2's lattice (a = 12.064, b = 4.085, c = 6.914 Å), and is 11.3 Å thick, with its lowest 70% of atoms held and Al and Cu outermost. That cell is monoclinic, with β = 124.9°. In rev-vdW-DF2 it had the lowest surface energy of 43 endings of 6 low-index faces that aren't polar, each in its smallest cell, at chemical potentials midway between those of the film's equilibria with its two neighbouring solids. In rev-vdW-DF2's tests of this slab with Cl, CO and an adatom, a finer k-mesh than the energies' moved an energy of adsorption by up to 0.02 eV (1.6%), a wider cell (where the site was the same) by 0.01 eV (1.1%), and more held layers by 0.05 eV (3.6%), where the percentages are of those energies' mean size. The film is taken to be this form of the crystal, though it may grow in another, or be amorphous.", "method": "Plane-wave PAW DFT in our DFT code. rev-vdW-DF2 made the structures and vibrations, from starts that learned potentials proposed, and r²SCAN+rVV10, optB88-vdW and RPBE are single points on those structures. optB88-vdW is close kin to rev-vdW-DF2, so their agreement shows little, and RPBE has no dispersion, so it binds large fragments too weakly. A star marks what is adsorbed. Each fragment is alone in its cell on a clean face, where a film that grows is crowded and rough. Energies are electronic, with no zero-point energy unless they say so. The slab is Al60Cu55, with its lowest 80 atoms held, in a cell of 1.23 nm² by 27.5 Å, with a dipole correction. Its k-mesh is 2×2 shifted for structures and 3×3 shifted for energies, which are extrapolated from a Gaussian smearing of 0.2 eV. Each energy had a search for lower electronic states. rev-vdW-DF2's also tested for a magnet, and the other methods have spin only where it found one. Wavenumbers are with the slab held still, so by the reduced mass the stretch of a bond to one of its atoms is too low, by up to about half where that atom is much the lighter. Reactants and products are each at their lowest found, and apart, from runs that aren't among those timed here. Free molecules and solids were relaxed in rev-vdW-DF2 too, in cells and meshes of their own, and each method has one cutoff for them and the slab. Atoms count as bonded within 1.22 times the sum of their covalent radii plus 0.1 Å, and hollows of different stacking aren't told apart.", "search": "The learned potential PET-MAD began 18 scans and 40 guesses with the bonds half made, and refined the lowest, which it also tried at 24 other places. Another learned potential climbed from 32 copies of the lowest tops. DFT tried 3 of the lowest paths, and a lower one may exist. Moves between sites and conformers are taken to be faster than the step. One calculator jumped between all these structures, which is the likely cause of any warning on its trajectory's energy.", "known_errors": ["Against 15 barriers of small molecules on Ru, Rh, Ir and NiAl, derived from measurements (three are those of functionals that match molecular beams, one of them RPBE), the mean absolute error was 0.41 eV (46% of the mean size) in rev-vdW-DF2, 0.50 (55%) in r²SCAN+rVV10, 0.35 (39%) in optB88-vdW and 0.16 (18%) in RPBE. On average rev-vdW-DF2 put the 7 from the gas 0.56 eV (77%) too low, the 5 splittings on the surface 0.29 eV (31%) too low and the 3 recombinations 0.28 eV (22%) too high. In rev-vdW-DF2, 29 differences between them of over 0.2 eV (0.87 on average) were 58% off, and 86% had the right sign. So rev-vdW-DF2 missed our pass mark (0.2 eV and 25%, with differences under 50% off and 85% right in sign). RPBE met it. Trends between faces are barely tested. No measured case had a halogen, a precursor or a large ligand, or was on Mo or a silicide.", "In all 26 whole reactions that were checked against tabulated enthalpies (of metal halides, carbonyls and RuO₄), all four methods put the way from the gaseous precursor to the film too far uphill, by a mean 1.6 to 1.9 eV a molecule (47% to 57% of the mean size). Their spread doesn't show this error, and how it's shared among the steps is unknown.", "A random 162 steps were searched again on PET-MAD alone, about three times as hard and from another seed. In rev-vdW-DF2 its top was over 0.1 eV lower (about 14% of a typical barrier) in 24, and that much higher in 11. Only 10 of the lower ones were converged saddles that lead to the products, and those were at most 0.5 eV lower.", "As a test of the program alone, VASP made r²SCAN+rVV10 single points on the same structures for 1099 steps of smaller fragments without spin. Its barriers differed from our DFT code's by a mean 0.004 eV (0.6% of their mean size), and by at most 0.03."], "outcome": "The top is a saddle that was converged on DFT's forces, with a negative curvature along its mode. DFT relaxations from its two sides gave the structures before and after it. Those could stop at 0.05 eV/Å, so either may be a shelf and no true minimum.", "top_above_the_reactants_eV": {"rev-vdW-DF2": 0.64, "r²SCAN+rVV10": 0.77, "optB88-vdW": 0.66, "RPBE": 0.64, "range": "0.13 eV, 19% of their mean size (0.13 eV without RPBE)"}, "top_above_the_free_molecule_eV": {"rev-vdW-DF2": -1.58, "r²SCAN+rVV10": -1.7, "optB88-vdW": -1.57, "RPBE": -1.08, "range": "0.62 eV, 42% of their mean size (0.13 eV without RPBE)", "signs": "agree"}, "reaction_energy_eV": {"rev-vdW-DF2": 0.17, "r²SCAN+rVV10": 0.34, "optB88-vdW": 0.12, "RPBE": 0.14, "range": "0.22 eV, 114% of their mean size (0.22 eV without RPBE)", "signs": "agree"}, "rates": {"about": "By transition-state theory, at kT/h over the highest in free energy of the top and the two sides, with no tunnelling, diffusion or count of equivalent paths. Where two fragments meet, a constant is per site, and is to be multiplied by both coverages. The adsorbate's atoms vibrate harmonically on a rigid slab, with imaginary modes and those under 50 cm⁻¹ raised to that, which understates the entropy of what is loosely bound.", "°C": [200, 300, 400], "forward": {"rev-vdW-DF2_zero_point_change_to_the_top_eV": -0.07, "rev-vdW-DF2_prefactor_over_the_top_at_300_°C_per_s": "2.1e+13", "log10_rate_constant_per_s": {"rev-vdW-DF2": [7.3, 8.4, 9.2], "r²SCAN+rVV10": [5.9, 7.2, 8.2], "optB88-vdW": [7.0, 8.2, 9.0], "RPBE": [7.2, 8.3, 9.1], "range": [1.4, 1.2, 1.0], "range_without_RPBE": [1.4, 1.2, 1.0]}}, "backward": {"rev-vdW-DF2_zero_point_change_to_the_top_eV": -0.04, "rev-vdW-DF2_prefactor_over_the_top_at_300_°C_per_s": "8.5e+12", "log10_rate_constant_per_s": {"rev-vdW-DF2": [8.3, 9.2, 9.8], "r²SCAN+rVV10": [8.7, 9.5, 10.0], "optB88-vdW": [7.5, 8.4, 9.1], "RPBE": [7.9, 8.8, 9.4], "range": [1.2, 1.1, 0.9], "range_without_RPBE": [1.2, 1.1, 0.9]}}, "from_the_gas": {"about": "Of an ideal gas that is trapped at every collision, and then either leaves or takes this step, on 15 sites a nm².", "collisions_per_site_and_s_at_10_Pa": [12000.0, 11000.0, 10000.0], "log10_chance_per_collision": {"rev-vdW-DF2": [0.0, 0.0, 0.0], "r²SCAN+rVV10": [0.0, 0.0, 0.0], "optB88-vdW": [0.0, 0.0, 0.0], "RPBE": [0.0, 0.0, 0.0], "range": [0.0, 0.0, 0.0], "range_without_RPBE": [0.0, 0.0, 0.0]}}}, "in_rev-vdW-DF2": {"apart": {"AlH2(CH3)*": "Al to 3 Al and 1 Cu; H to 1 Al (×2)", "AlH(CH3)*": "Al to 3 Al and 1 Cu; H to 1 Al", "H*": "H to 1 Al"}, "along_the_path": {"before": {"eV_against_the_top_on_the_structures_mesh": -0.05, "parting_Al1–H7_Å": 1.98, "bonded": "Al to 3 Al and 2 Cu; H to 1 Al; H to 1 Cu"}, "top": {"eV_against_the_top_on_the_structures_mesh": 0.0, "parting_Al1–H7_Å": 2.45, "bonded": "Al to 3 Al and 2 Cu; H to 1 Al; H to 1 Cu"}, "after": {"eV_against_the_top_on_the_structures_mesh": -0.09, "parting_Al1–H7_Å": 3.02, "bonded": "Al to 3 Al and 2 Cu; H to 1 Al; H to 1 Al and 1 Cu"}}, "at_the_top": {"bonds_to_the_slab_Å": {"Al1–Cu(s)": [2.53, 2.97], "Al1–Al(s)": [2.63, 2.75, 3.03], "H6–Al(s)": [1.7], "H7–Cu(s)": [1.56]}, "own_bonds_Å": {"Al1–C2": 1.98, "C2–H3": 1.1, "C2–H4": 1.1, "C2–H5": 1.1, "Al1–H6": 1.79}, "bader_charge_e": -0.1, "bader_charges_e": {"Al1": 1.71, "C2": -0.69, "H3": 0.0, "H4": 0.0, "H5": 0.0, "H6": -0.83, "H7": -0.3}, "work_function_eV": {"clean": 4.09, "with_it": 4.32}, "d_band_centre_of_the_bonded_atoms_when_clean_eV": -3.59, "largest_move_of_a_slab_atom_Å": 0.36, "wavenumbers_cm-1": "346i 32 72 104 137 159 221 393 480 609 638 659 972 1155 1395 1401 1522 1633 2941 3020 3024", "structure_Å": "Al1 0.00 0.00 1.74; C2 -0.25 -0.14 3.69; H3 -1.30 0.02 3.97; H4 0.37 0.60 4.22; H5 0.04 -1.15 4.03; H6 0.83 1.59 1.64; H7 -0.90 -2.26 1.49; Cu(s) 0.07 0.24 -1.22; Al(s) 1.24 2.25 0.13; Cu(s) -1.05 -1.60 0.09; Al(s) -2.10 0.73 0.12; Al(s) 1.61 -1.37 0.17"}}, "notes": ["No barrier was sought between the gas and its adsorbed state."], "run_times": ["a search for a fragment's poses with the learned potential PET-MAD (122 atoms): 301 s on 16 vCPUs (Intel Xeon).", "a search for a step's saddles with the learned potential PET-MAD (122 atoms): 1,453 s on 16 vCPUs (Intel Xeon).", "rev-vdW-DF2 search for a saddle and its ends in our DFT code, with the learned potential PET-MAD choosing the steps (122 atoms): 845 s on 16 vCPUs (AMD EPYC).", "rev-vdW-DF2 relaxation of a slab in our DFT code (115 atoms): 109 s on 16 vCPUs (Intel Xeon).", "rev-vdW-DF2 single point on a slab in our DFT code, with a search for lower electronic states, 3 runs (115 to 122 atoms): 61 to 1,124 s each on 16 vCPUs (Intel Xeon).", "r²SCAN+rVV10 single point on a slab in our DFT code, with a search for lower electronic states, 2 runs (115 to 122 atoms): 171 to 227 s each on 16 vCPUs (AMD EPYC).", "optB88-vdW single point on a slab in our DFT code, with a search for lower electronic states, 2 runs (115 to 122 atoms): 136 to 266 s each on 16 vCPUs (Intel Xeon).", "RPBE single point on a slab in our DFT code, with a search for lower electronic states, 2 runs (115 to 122 atoms): 43 to 54 s each on 16 vCPUs (AMD EPYC).", "searches for saddles and their ends with a learned potential, and not DFT (122 atoms): 17 s on one shared H100.", "rev-vdW-DF2 force constants of an adsorbate by finite differences in our DFT code, 2 runs (122 atoms): 394 to 804 s each on 16 vCPUs (AMD EPYC, Intel Xeon)."]}